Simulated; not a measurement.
{"formula": "MoPt2Au", "space_group": "P4/mmm", "property": "electric field gradients and quadrupole couplings", "method": {"name": "r²SCAN", "program": "dft", "known_error": "These runs use's own PAW data, which differ from the ground state's."}, "notes": ["The gradients are for atoms at rest. Vzz is the tensor's principal value of largest size. A coupling is the size of eQVzz/h, for the isotope's tabulated quadrupole moment Q (Stone, IAEA, INDC(NDS)-0833, 2021).", "Spin–orbit coupling is left out, which can move the gradients at and beside Pt and Au. In our tests it moved some heavy elements' by next to nothing, and Bi's in Bi₂Se₃ by over half.", "We haven't compared a gradient at Pt with measurement, so the known error doesn't cover it."], "caution": "Some of these results are doubtful; see the notes after them.", "values": {"sites": {"Mo": {"Vzz_1e21_V_per_m2": 0.62, "asymmetry": 0.0, "isotope": "95Mo", "quadrupole_coupling_size_MHz": 0.328, "highest_NQR_line_MHz": 0.099}, "Pt": {"Vzz_1e21_V_per_m2": 3.1, "asymmetry": 0.0}, "Au": {"Vzz_1e21_V_per_m2": 9.93, "asymmetry": 0.0, "Vzz_axis": "along c", "isotope": "197Au", "quadrupole_coupling_size_MHz": 131, "highest_NQR_line_MHz": 65.7}}}, "structure": {"cell": {"a": 2.799, "c": 8.066}, "sites": [["Mo", "1a", 0, 0, 0], ["Pt", "2h", 0.5, 0.5, 0.2316], ["Au", "1b", 0, 0, 0.5]], "relaxed_in": "r²SCAN", "starting_structure": "a calculated one from the Alexandria database"}, "ground_state": {"method": "r²SCAN", "program": "dft", "energy_above_hull_meV_per_atom": 51, "magnetic_order": "none"}, "notes_on_the_results": {"notes": ["By Löwdin's projections in the DFT code, Au's d orbitals hold 9.72 electrons, and dxy + dx²−y² − (dxz + dyz)/2 − dz² is +0.02, with z along the axis of Vzz. These counts move charge from anions to cations, so they compare only between sites with like neighbours, and to about 0.03 electron. A positive imbalance makes Vzz more positive, but uneven p orbitals, which aren't counted, often outweigh it.", "The gradient at Pt is what is left of large parts that cancel.", "The gradient at Au is less sure than the known error says. Those of linear gold(I) were 11 to 38% too small, and those of square-planar gold(III) up to 1.9 mm/s off, most of all where the measured one is near zero.", "At Mo and Pt, a coarser mesh of k-points may change the gradient by up to a quarter, or by 0.04 × 10²¹ V/m² where it is small."]}, "run_times": {"this_property": ["r²SCAN single point with electric field gradients (4 atoms, 15,680 k-points): 2.2 min on 4 vCPUs (Intel Xeon).", "r²SCAN single point with electric field gradients on a coarser k-mesh as a check (4 atoms, 6,174 k-points): 19 s on 4 vCPUs (Intel Xeon).", "r²SCAN single point (4 atoms, 3,380 k-points): 22 s on 4 vCPUs (AMD EPYC).", "Together these used 12 vCPU-minutes."]}}